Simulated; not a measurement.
{"formula": "RbAg2AsO4", "space_group": "I-42m", "property": "effective masses", "method": {"name": "r²SCAN without spin–orbit coupling or phonons, as the bare bands' conductivity masses, averaged over each edge's carriers at 300 K", "program": "The DFT code and BoltzTraP2 26.3.1"}, "notes": ["A carrier's mass is the harmonic mean over directions.", "The distance to the next band is the least at one k-point, among the states within 0.1 eV of the edge.", "Coordinates of k are in the reciprocal axes of the conventional cell.", "The remaining notes are on the crystal's structure and ground state.", "r²SCAN puts Cu's and Ag's filled d levels too high, so such a compound's gap is typically 0.8 to 1.5 eV too narrow, and can close."], "caution": "Some of these results are doubtful; see the notes after them.", "values": {"electron_mass_mₑ": 0.33, "electron_masses_by_direction_mₑ": {"in the ab plane": 0.32, "along c": 0.36}, "electron_density_of_states_mass_mₑ": 0.32, "effective_density_of_conduction_states_at_300_K_per_cm3": 4.6e+18, "conduction_bottom_at": "Γ", "distance_to_the_next_conduction_band_eV": 4.46, "hole_mass_mₑ": 1.4, "hole_masses_by_direction_mₑ": {"in the ab plane": 1.2, "along c": 2.2}, "hole_density_of_states_mass_mₑ": 1.4, "effective_density_of_valence_states_at_300_K_per_cm3": 4.2e+19, "valence_top_at": "zone-boundary point k = (0, 0, 1)", "distance_to_the_next_valence_band_eV": 0.76}, "structure": {"cell": {"a": 5.907, "c": 7.3}, "sites": [["Rb", "2a", 0, 0, 0], ["Ag", "4d", 0, 0.5, 0.25], ["As", "2b", 0, 0, 0.5], ["O", "8i", 0.1675, 0.1675, 0.3671]], "relaxed_in": "r²SCAN", "starting_structure": "a calculated one, made by putting other elements into a structure from the Materials Project or the Crystallography Open Database and relaxing it with the learned potential PET-OMat"}, "ground_state": {"method": "r²SCAN", "program": "dft", "energy_above_hull_meV_per_atom": 0, "magnetic_order": "none"}, "notes_on_the_results": {"notes": ["The gap of these bands, 0.91 eV, is well under HSE06's with spin–orbit coupling, 2.06, so their edges may be other states than the real ones, or have other shapes."], "on_the_method": {"known_error": "These bands' gap is far from HSE06's, which our tests don't cover, and a light band's mass can then be off by a factor of two or more."}}, "run_times": {"this_property": ["r²SCAN single point with band energies, 4 runs (8 atoms, 192 k-points): from 8 s (bands at 50 k-points) to 24 s (bands at 181 k-points) on 4 vCPUs (AMD EPYC), summing to 57 s.", "r²SCAN single point with band energies, 2 runs (8 atoms, 192 k-points, bands at 320 k-points): 7 to 17 s each on 16 vCPUs (AMD EPYC).", "BoltzTraP2, band interpolation and Boltzmann transport (8 atoms, 3 bands, 306 irreducible k-points): 13 s on 4 vCPUs (Intel Xeon).", "Together these used 11 vCPU-minutes."]}}